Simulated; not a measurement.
{"formula": "Bi6ZnO8(SO4)2", "space_group": "C2", "property": "spin–orbit splittings at the band edges", "method": {"name": "r²SCAN with spin–orbit coupling", "program": "dft", "known_error": "In our tests on 11 semiconductors with no atom heavier than tellurium, r²SCAN's split-off energies were typically 5% under the measured ones (in Carrier and Wei, arXiv:cond-mat/0403409), while its gaps are usually too narrow, and its spin splittings have had only one test against measurement (Sakano et al., arXiv:1205.3005)."}, "notes": ["The bands, and so the gap, were made self-consistent with spin–orbit coupling, with no atom moved.", "Coordinates of k are in the reciprocal axes of the conventional cell.", "The remaining notes are on the crystal's structure and ground state.", "With spin–orbit coupling a gap in r²SCAN is usually too narrow, so it needn't be nearer the real one than the gap without."], "values": {"r²SCAN_gap_without_the_coupling_eV": 3.48, "r²SCAN_gap_with_the_coupling_eV": 3.11, "valence_top_at": "near k = (1, 0.22, −0.5)", "conduction_bottom_at": "near k = (0.75, 0, −0.33)", "valence_spin_splitting_meV": 5, "conduction_spin_splitting_meV": 80, "conduction_spin_splitting_coefficient_α_eV_Å": 0.51}, "structure": {"cell": {"a": 15.268, "b": 5.613, "c": 11.163, "beta": 130.96}, "sites": [["Bi", "4c", 0.0208, 0, 0.6933], ["Bi", "4c", 0.1546, 0.5049, 0.6464], ["Bi", "4c", 0.16, 0.5799, 0.9946], ["Zn", "2a", 0, 0.0087, 0], ["S", "4c", 0.1507, 0.4595, 0.2906], ["O", "2b", 0, 0.2734, 0.5], ["O", "2b", 0, 0.7549, 0.5], ["O", "4c", 0.0696, 0.4878, 0.3207], ["O", "4c", 0.0909, 0.9307, 0.9482], ["O", "4c", 0.1167, 0.2433, 0.1903], ["O", "4c", 0.1381, 0.6706, 0.199], ["O", "4c", 0.163, 0.7319, 0.8139], ["O", "4c", 0.1727, 0.2353, 0.8168], ["O", "4c", 0.2288, 0.9341, 0.5624]], "relaxed_in": "r²SCAN", "starting_structure": "a guess, made by putting other elements into another crystal's structure, and relaxing or resizing it with learned potentials"}, "ground_state": {"method": "r²SCAN", "program": "dft", "energy_above_hull_meV_per_atom": 0, "magnetic_order": "none"}, "notes_on_the_results": {"notes": ["Without the coupling, neither edge is a threefold level that lies clear of the other bands, so no split-off energy is given.", "Spins at the valence edge: the band's two branches lie 4.7 meV apart. The edge is a valley away from the k-points at which time reversal makes them meet, so it has no linear coefficient. Of such points the band comes nearest to the edge at the zone-boundary point k = (1, 0, −0.5), 12 meV lower, near which its branches part by 2αk, with α of 0.07 eV Å roughly along [2 0 3], under 0.05 along [1 0 −2], and next to nothing at right angles to both.", "Spins at the conduction edge: the band's two branches lie 80 meV apart. The edge lies 0.109 Å⁻¹ from the zone-boundary point k = (1, 0, −0.5), where time reversal makes them meet, and 18 meV lower than the band there. Near that point they part by 2αk, with a linear coefficient α of 0.51 eV Å along [1 0 3] and 0.30 across it. The edge's offset is partly in a direction with less splitting, and parts the levels only as 0.080 Å⁻¹ would at the largest α. The spins point towards the point or away from it, in a radial pattern, one way where k lies along [0 0 1] and the other way where it lies across that. Their component along any one axis makes up at most 52% of their squared length, with each direction of k weighted by its splitting squared. Rashba's pattern makes up 0% of the spins' squared length, with the same weights.", "The remaining notes are on the crystal's structure and ground state.", "Without spin–orbit coupling, a wide gap in r²SCAN of an oxide of Bi is typically within about 10% of the measured edge of absorption."]}, "run_times": {"this_property": ["r²SCAN+SOC single point with band energies (25 atoms, 24 k-points, with a search for the band edges over many further k-points): 1.8 min on 16 vCPUs (AMD EPYC)."]}}